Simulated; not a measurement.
{"formula": "Fe3Pt", "space_group": "Fm-3m", "property": "orbital make-up of the electronic states", "method": {"name": "r²SCAN, with Löwdin's projections of the states", "program": "our DFT code", "known_error": "In our tests on 61 crystals, our DFT code and VASP agreed within 0.05 eV on a centre and 1 point on a share nine times in ten, but another choice of orbitals often changes a share by 10 to 60% of itself, and typically moves a centre by 0.1 eV, or by 0.3 for an early metal's d and 0.7 for a metal's p."}, "notes": ["Our DFT code projects the states on free atoms' orbitals, made orthogonal by Löwdin's method, and our own script averages over energy, so counts and shares are approximate.", "A shell's centre is the mean energy of the middle 80% of its filled states, over all its element's atoms, and its marks are the means around their 10% and 90% points. Its count includes its share of the bonds, so a formally empty shell has one too.", "Energies are from the Fermi level, and states are counted down to −12 eV. A shell may have gaps between its marks, so its centre is a mean and needn't be a level. Weight in a distant band can pull a mark far out, and the centre too.", "Densities of states are of both spins, and are converged to about 5%, except beside narrow peaks and in dips. Those at the Fermi level are averaged over about 0.1 eV, so beside a steep edge they take in its tail.", "The rest of the states lies in shells that aren't named, such as most elements' outer s, or in no orbital, as between the atoms. Most metals' empty p shells aren't projected on, so their neighbours' counts and shares take in part of that weight.", "These states are calculated without spin–orbit coupling, which would split Pt 5d.", "The remaining notes are on the crystal's structure and ground state.", "r²SCAN puts the magnetic metals Cr, Fe and Co too low in energy beside many of their compounds, so one that has been made can seem unstable, most of all where that element is among its competing phases.", "r²SCAN can give a metal moments that are too large, or that the real one lacks, and can choose the wrong order."], "caution": "The crystal's structure or ground state is in some doubt; see the notes after the results.", "structure": {"cell": {"a": 5.923}, "sites": [["Fe", "4a", 0, 0, 0], ["Fe", "8c", 0.25, 0.25, 0.25], ["Pt", "4b", 0.5, 0.5, 0.5]], "relaxed_in": "r²SCAN", "starting_structure": "a calculated one from the Open Quantum Materials Database"}, "values": {"filled_shells": {"Fe 3d": {"electrons_per_atom": 6.7, "centre_eV": -3.03, "lower_mark_eV": -5.5, "upper_mark_eV": -1.0}, "Pt 5d": {"electrons_per_atom": 9.0, "centre_eV": -4.54, "lower_mark_eV": -6.1, "upper_mark_eV": -2.1}}, "states_at_the_fermi_level_per_eV_per_atom": 0.58, "mean_states_per_eV_per_atom_in_ranges_from_the_fermi_level": {"−1.5 to 0 eV": 0.83, "−0.3 to 0 eV": 0.42, "0 to 0.3 eV": 0.62, "0 to 1.5 eV": 0.85}, "shares_at_the_fermi_level_percent": {"Fe 3d": 67, "Pt 5d": 14, "the rest": 19}, "states_at_the_fermi_level_per_eV_per_atom_of_its_element": {"Fe 3d": 0.52, "Pt 5d": 0.31}}, "ground_state": {"method": "r²SCAN", "program": "our DFT code", "energy_above_hull_meV_per_atom": 26, "magnetic_order": "ferromagnetic"}, "notes_on_the_results": {"notes": ["Within 1.5 eV of the Fermi level the density of states, per eV and atom and averaged over about 0.1 eV, is highest (1.56) at −1.20 eV. Within 1.5 eV of the Fermi level it is lowest (0.33) at −0.20 eV.", "The remaining notes are on the crystal's structure and ground state.", "The crystal lies 26 meV per atom above another structure of this formula, one from Alexandria in space group Pm-3n."]}, "run_times": {"this_property": ["Our DFT code, r²SCAN single point with density of states (4 atoms, 10×10×10 k-mesh, 19×19×19 k-mesh for the density of states, spin-polarised): 25 s on 4 vCPUs (AMD EPYC)."]}}